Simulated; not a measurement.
{"formula": "LaOsN3", "space_group": "P2_1/c", "property": "relaxed structure and formation energy", "method": {"name": "r²SCAN", "program": "dft", "known_error": "On compounds other than oxides and halides in our tests, it missed measured formation enthalpies by 0.06 eV per atom and volumes by 1.6% on average. Its competing phases and elements may have used any of our builds. Put on one zero, their energies agreed within 0.13 meV per atom in nine of ten, but about one magnetic run in fifty ended in another state."}, "notes": ["The values with spin–orbit coupling rest on a further run, with no atom moved. All the others leave it out.", "The hull is built from a list of measured and predicted phases of these elements, in the same method. Most of those were relaxed by a learned potential and then loosely by DFT, which in a few left the potential's cell as it was.", "In our tests the cohesive energies of 22 transition metals missed by 0.4 eV per atom on average, and a compound carries its elements' errors in proportion.", "A label such as N1 counts that element's sites, in the structure's order.", "The formation energy is relative to double hcp La, hcp Os and N₂ molecules."], "caution": "Some of these results are doubtful; see the notes after them.", "values": {"formation_energy_eV_per_atom": -0.511, "energy_above_hull_meV_per_atom": 198, "cohesive_energy_eV_per_atom": 5.79, "band_gap_eV": 0.16, "gap_is_direct": true, "least_direct_gap_eV": 0.16, "density_g_per_cm3": 7.38, "volume_Å3_per_atom": 16.71, "magnetic_order": "none", "formation_energy_with_spin_orbit_eV_per_atom": -0.509, "band_gap_with_spin_orbit_eV": 0.2, "least_direct_gap_with_spin_orbit_eV": 0.2, "dimensions_of_bonding": 3, "is_polar": false, "nearest_neighbours_Å": {"Os–N": 1.75, "La–N": 2.5}, "neighbours": {"La": "7 N at 2.50 to 2.70 Å, 3 Os (1 at 3.29, 1 at 3.31 and 1 at 3.33 Å) and 2 La at 3.96 Å", "Os": "4 N at 1.75 to 1.97 Å, 1 Os at 2.82 Å and 3 La (1 at 3.29, 1 at 3.31 and 1 at 3.33 Å)", "N1": "1 Os at 1.75 Å and 2 La at 2.50 and 2.52 Å", "N2": "1 Os at 1.80 Å and 3 La (1 at 2.63, 1 at 2.68 and 1 at 2.70 Å)", "N3": "2 Os at 1.94 and 1.97 Å (92° apart) and 2 La at 2.55 and 2.65 Å"}, "lowest_mixture_of_other_formulas": [{"formula": "LaOsN2", "space_group": "P4/mmm", "share_of_atoms": 0.8, "formation_energy_eV_per_atom": -0.883, "structure_is_from": "our own calculations"}, {"formula": "N2", "space_group": "Pa-3", "share_of_atoms": 0.2, "formation_energy_eV_per_atom": -0.016, "structure_is_from": "the Materials Project"}], "energy_above_that_mixture_meV_per_atom": 198}, "structure": {"cell": {"a": 4.828, "b": 10.147, "c": 7.205, "beta": 108.72}, "sites": [["La", "4e", 0.2557, 0.1688, 0.0258], ["Os", "4e", 0.3038, 0.5713, 0.8454], ["N", "4e", 0.0211, 0.1508, 0.6633], ["N", "4e", 0.3013, 0.5859, 0.5964], ["N", "4e", 0.3954, 0.1133, 0.4042]], "relaxed_in": "r²SCAN", "before_relaxation": {"source": "a calculated one from the Materials Project", "space_group": "P2_1/c", "cell": {"a": 4.844, "b": 10.25, "c": 7.218, "beta": 108.74}, "sites": [["La", "4e", 0.246, 0.1666, 0.0233], ["Os", "4e", 0.3095, 0.5705, 0.849], ["N", "4e", 0.0164, 0.1537, 0.6631], ["N", "4e", 0.3034, 0.5845, 0.5953], ["N", "4e", 0.3829, 0.1153, 0.4049]]}}, "notes_on_the_results": {"notes": ["DFT reaches this structure both by itself and after a learned potential has taken the relaxation's first steps. No distortion of lower symmetry was looked for, except any that an order of spins or orbitals brings, so the crystal may be unstable against one.", "With a gap as narrow as this crystal's, r²SCAN can put the wrong valley lowest, as it does in Ge.", "Through its 7 N, La shares edges with 4 La and 2 Os, and corners with 2 La and 5 Os. Through its 4 N, Os shares edges with 2 La and 1 Os, and corners with 5 La.", "Another structure of this formula, one from the Materials Project in space group Imma, lies 19 meV per atom below the crystal. That structure has a formation energy of −0.530 eV per atom and 12.1 Å³ per atom, and is listed with 20 atoms in its primitive cell. On its own mesh of k-points, that structure's gap is zero in r²SCAN.", "No moments survive from a start with parallel spins.", "The band gap is direct, at Γ.", "Spin–orbit coupling changes the gap by at most a third, and on average narrows the direct gaps by under a third of the least one, so the bands are taken not to be inverted by it.", "In r²SCAN, a gap as narrow as this crystal's is often half the real one, or less."]}, "run_times": {"relaxation_and_ground_state": ["The learned potential PET-MAD, first guess at the structure, which DFT may not use (20 atoms): 12 s on 4 vCPUs (AMD EPYC).", "r²SCAN single point, 6 runs (20 atoms): from 6 s (160 k-points) to 19 s (40 k-points, spin-polarised) on 16 vCPUs, summing to 81 s.", "r²SCAN single point, 2 runs (20 atoms, 40 k-points): 14 s (light settings) and 34 s on 4 vCPUs (Intel Xeon).", "r²SCAN relaxation, 2 runs (20 atoms): 20 s (48 k-points, 7 steps) and 30 s (60 k-points, 12 steps) on 16 vCPUs (Intel Xeon).", "r²SCAN single point with band energies, 2 runs (20 atoms, 90 k-points): 18 s (bands at 5 k-points) and 29 s (bands at 135 k-points) on 16 vCPUs (Intel Xeon).", "r²SCAN+SOC single point with band energies, 2 runs (20 atoms, 40 k-points): 29 s (with a search for the band edges over many further k-points) and 34 s (bands at 14 k-points) on 16 vCPUs (Intel Xeon).", "Together these used 68 vCPU-minutes."]}}